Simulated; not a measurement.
{"formula": "Tl6TaCl12", "space_group": "R-3", "property": "Bader charges", "method": {"name": "r²SCAN+rVV10, with Bader's analysis of the density", "program": "our DFT code", "known_error": "In our tests on over 100 crystals, our DFT code's and VASP's mean charges of an element differed by 0.01 e in the median, and by about 0.3 e at most, in perchlorates, where our DFT code's match a calculation with all the electrons."}, "notes": ["A Bader charge is not an oxidation state: in a salt it's usually smaller, and in an alloy it also counts how the atoms share the space.", "Our own script averages the atoms' charges, and gives any maximum of the density on a bond between two like atoms of a non-metal or metalloid to those atoms.", "Electrons between the atoms, as in an electride, count as an atom's unless the density has a maximum there.", "The values leave out spin–orbit coupling.", "The remaining notes are on the crystal's structure and ground state.", "Without a U, r²SCAN+rVV10 can turn an insulating oxide or halide with moments into a metal.", "r²SCAN+rVV10 can give a metal moments that are too large, or that the real one lacks, and can choose the wrong order."], "caution": "The crystal's structure or ground state is in some doubt; see the notes after the results.", "structure": {"cell": {"a": 12.945, "c": 11.967}, "sites": [["Tl", "18f", 0.044, 0.2691, 0.6191], ["Ta", "3a", 0, 0, 0], ["Cl", "18f", 0.0355, 0.2045, 0.377], ["Cl", "18f", 0.0677, 0.1714, 0.8868]], "relaxed_in": "r²SCAN+rVV10", "starting_structure": "a calculated one from the Alexandria database"}, "values": {"mean_charges_e": {"Tl": 0.79, "Ta": 2.58, "Cl": -0.61}, "mean_basin_volumes_Å3": {"Tl": 30.9, "Ta": 10.9, "Cl": 31.3}}, "ground_state": {"method": "r²SCAN+rVV10", "program": "our DFT code", "energy_above_hull_meV_per_atom": 106, "magnetic_order": "ferromagnetic", "kind_of_order_is_decided_in_this_method": false}, "notes_on_the_results": {"notes": ["The remaining notes are on the crystal's structure and ground state.", "The crystal's relaxation moved far from the starting structure.", "The magnetic order is undecided, since no order with opposed spins was tried.", "The ground state's Fermi level lies about 0.2 eV below a gap of about 1.7 eV, with 1 hole between them for every 19 atoms."]}, "run_times": {"this_property": ["Our DFT code, r²SCAN+rVV10 single point with Bader charges (19 atoms, 160 k-points, spin-polarised): 95 s on 16 vCPUs (Intel Xeon)."]}}